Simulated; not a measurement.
{"material": "amorphous SiO₂/largely crystalline HfO₂ with an oxide layer of 75% Ta and 25% B", "family": "dipole layers between amorphous silica and largely crystalline hafnia", "design": {"dopant": "Ta", "codopant": "B", "share": 25}, "added_cations_1e14_per_cm2": {"B": 1.81, "Ta": 5.44}, "method": "Learned potentials made this structure. NEP89 quenched the two films, and PET-MAD relaxed them, and then, with every mass set to 25 u, melted the middle of the stack at 5000 K, held it at 3200 K for 4.5 ps, cooled it to 1400 K in 9 ps and then to 100 K, and relaxed it. r²SCAN at 500 eV (PAW, Γ point, dipole correction) then relaxed it for up to 12 steps, towards 0.12 eV/Å. Atoms tagged 0 stayed where the potentials put them, and those tagged 2 moved as one body. The undoped stacks' and crystalline oxides' values were calculated beforehand in the DFT code, with the same PAW files. A threshold shift is the vacuum step of a blank, which is the same stack with a layer of HfO₂, less this stack's.", "check_against_measurements": "This method missed its check: for six elements, differences between mean shifts were 0.32 V off, where 0.25 was allowed and predicting no change gives 0.44. That supports a large change's direction, and not its size. The other quantities are unchecked.", "limits": "There is no silicon channel, gate metal or fixed charge, and the layer was put at the interface by hand. The potentials have no explicit long-range electrostatics. PET-MAD's energies favour large dipoles more than r²SCAN's do, so it probably exaggerates differences between layers. The slab's free faces can set its gap. The melt's height is fixed by an assumed volume for each oxide, which the added thickness mostly repeats.", "note": "This is one small glass. Its step scatters from glass to glass by 0.6 to 1.2 V, depending on the layer, so only the mean of many is a prediction. A state's shares are as the DFT code divides it among the atoms, and another division would give other shares.", "zero_of_the_shifts": "The blank only adds HfO₂ to HfO₂, which should shift nothing, yet its vacuum step lies 0.26 ± 0.05 V from that of the stack with no layer, for an unknown cause. So the zero of these shifts is unsure by about that much, and those from the blank were mostly more negative than the measured ones. This layer's mean shift is negative from the blank and positive from the stack with no layer, so the calculation doesn't show which way it moves a threshold.", "threshold_shift_of_all_cells_V": {"mean": -0.189, "standard_error": 0.071, "cells": 127, "mean_from_the_stack_with_no_layer": 0.075}, "r2SCAN": {"vacuum_step_hafnia_less_silica_eV": -1.946, "slab_gap_eV": 4.171, "highest_filled_state_shares": {"Si": 0.01, "O": 0.94, "Hf": 0.01, "Ta": 0.03, "B": 0.01}, "lowest_empty_state_shares": {"Si": 0.0, "O": 0.36, "Hf": 0.05, "Ta": 0.58, "B": 0.0}, "threshold_shift_V": 0.163, "largest_force_left_eV_per_angstrom": 0.074, "dopants": {"B": {"effective_coordination_number": 2.99, "oxygen_bond_angstrom": 1.368, "share_of_its_oxygens_on_Si": 0.33, "share_of_its_oxygens_on_Hf": 0.67}, "Ta": {"effective_coordination_number": 5.05, "oxygen_bond_angstrom": 1.932, "share_of_its_oxygens_on_Si": 0.39, "share_of_its_oxygens_on_Hf": 0.3}}, "Si_O_Si_bridges": 42, "oxygens_on_one_Si": 12, "O_O_bonds": 0}, "structure_from_the_learned_potentials": {"cell_angstrom": [10.5, 10.5, 30.0], "elements": "Si Si Si O O Si O Si O O O O O Si O Si O Si O O O Si O O Si O O O O O Si Si Si O Si Si O Si O O O O Si O Si O O O O O Si Si O O O Si Si O O O Si O O Si O O O O O O O O O O Hf O Hf Hf Hf O O Hf O O O O O O Hf Hf O Hf Hf O O Hf Hf O O Hf Hf Hf O O O Hf O Hf O Hf Hf O O O O O Hf O O Hf O O O O O O O O O O Hf O O O O O Hf O O Hf O O O Hf O O O Ta Ta Ta O B B O O O O O Ta Ta O O O Ta O O O O O O", "tags": "01111111100001010101110111110010001100111110011111000000000100001001011121112222112112211221212212122121211122121112112211112121121122212122222111111111111111111111111111", "positions_angstrom": [[6.223, 4.49, 6.849], [5.785, 4.619, 9.853], [8.012, 2.732, 10.972], [4.707, 1.727, 13.279], [8.236, 9.042, 13.254], [2.538, 5.194, 10.492], [1.231, 4.485, 9.787], [9.814, 8.709, 12.974], [2.653, 4.742, 12.046], [4.187, 0.811, 6.198], [7.568, 8.087, 6.3], [6.368, 3.982, 8.376], [7.666, 4.291, 6.101], [4.607, 7.345, 14.448], [9.73, 7.758, 7.781], [3.933, 0.795, 12.223], [4.166, 2.169, 8.392], [5.552, 1.533, 14.659], [9.373, 4.705, 8.035], [8.379, 2.813, 12.571], [4.353, 9.772, 12.61], [3.74, 8.44, 11.945], [4.89, 8.663, 6.653], [10.134, 7.54, 14.074], [7.143, 9.264, 14.451], [6.7, 9.116, 10.809], [4.488, 7.9, 10.627], [6.463, 2.842, 14.845], [3.679, 10.112, 8.492], [10.27, 10.38, 7.508], [7.284, 10.308, 9.796], [9.988, 9.17, 8.522], [6.169, 7.696, 7.109], [6.127, 0.39, 8.673], [6.037, 7.694, 10.25], [2.344, 4.411, 13.612], [9.416, 6.224, 5.751], [9.2, 7.764, 6.246], [9.311, 3.336, 10.158], [2.345, 1.05, 12.253], [3.848, 7.237, 13.024], [10.306, 8.165, 11.463], [1.215, 8.178, 10.566], [8.571, 9.499, 9.199], [10.389, 3.931, 9.048], [6.339, 6.083, 10.424], [7.789, 1.149, 10.582], [6.58, 3.534, 10.795], [1.975, 6.745, 10.317], [6.55, 0.263, 14.479], [9.216, 4.729, 6.405], [3.746, 9.859, 6.871], [6.428, 7.874, 8.732], [5.076, 3.48, 6.243], [2.205, 9.547, 6.331], [0.645, 10.102, 6.175], [0.906, 2.618, 6.506], [0.977, 9.071, 9.142], [0.717, 1.18, 5.703], [4.087, 4.831, 9.9], [3.995, 2.358, 6.772], [5.842, 6.102, 6.81], [2.51, 2.918, 6.38], [4.596, 0.791, 9.154], [4.477, 1.03, 10.718], [0.59, 2.769, 8.126], [10.373, 3.712, 5.829], [2.264, 8.922, 11.53], [10.183, 8.895, 5.48], [5.924, 8.222, 14.261], [7.732, 8.926, 15.928], [3.603, 4.189, 14.628], [9.84, 4.627, 22.698], [6.32, 3.457, 18.654], [8.079, 9.968, 19.344], [2.981, 7.047, 18.455], [1.091, 0.492, 22.991], [6.34, 8.401, 24.088], [2.836, 3.154, 24.09], [6.34, 9.874, 22.698], [4.74, 3.38, 20.563], [9.87, 1.939, 20.251], [6.339, 1.902, 22.505], [1.166, 0.54, 20.772], [8.103, 0.797, 20.931], [4.588, 1.857, 24.463], [1.09, 1.862, 24.463], [4.592, 0.844, 20.889], [6.416, 7.297, 20.367], [9.84, 3.156, 24.09], [2.841, 9.877, 22.704], [9.663, 7.22, 20.358], [6.337, 3.153, 24.09], [6.43, 0.704, 19.001], [1.09, 7.11, 24.464], [9.843, 8.405, 24.092], [7.753, 7.529, 17.284], [2.84, 1.905, 22.505], [10.206, 1.722, 15.068], [4.589, 0.49, 22.99], [4.587, 5.739, 22.983], [8.167, 4.316, 18.424], [6.343, 7.151, 22.501], [4.602, 6.057, 20.545], [8.086, 1.858, 24.461], [4.736, 10.054, 19.238], [4.408, 4.598, 16.878], [3.02, 2.36, 20.376], [8.091, 7.108, 24.457], [1.089, 5.744, 22.987], [6.418, 2.2, 20.373], [1.086, 4.304, 24.516], [8.246, 3.221, 20.19], [1.202, 6.059, 20.648], [9.632, 0.565, 18.876], [4.588, 4.299, 24.511], [0.976, 4.648, 19.036], [6.711, 6.043, 18.514], [9.846, 1.907, 22.506], [2.84, 8.403, 24.09], [0.968, 7.366, 16.537], [4.727, 8.531, 20.609], [9.087, 8.244, 18.533], [9.665, 5.671, 19.032], [8.088, 4.3, 24.512], [1.066, 3.133, 20.477], [9.842, 9.877, 22.703], [3.473, 7.966, 15.447], [8.006, 6.044, 20.914], [6.339, 4.624, 22.698], [2.9, 7.503, 20.423], [0.769, 8.62, 20.515], [4.591, 7.106, 24.457], [2.838, 7.154, 22.503], [9.85, 7.156, 22.504], [3.448, 1.313, 18.675], [8.088, 5.739, 22.985], [2.672, 9.486, 19.723], [2.836, 4.627, 22.701], [8.089, 0.489, 22.99], [4.592, 9.547, 24.515], [8.088, 9.549, 24.516], [1.092, 9.553, 24.52], [4.79, 4.731, 18.825], [2.901, 4.064, 19.06], [2.308, 0.481, 14.929], [1.475, 3.055, 13.678], [8.075, 3.69, 14.252], [10.399, 3.086, 16.389], [2.922, 0.875, 16.824], [0.091, 10.118, 13.215], [4.346, 4.878, 15.561], [1.456, 9.779, 20.286], [4.063, 9.628, 17.387], [1.538, 5.664, 14.255], [4.536, 1.403, 15.93], [8.452, 3.413, 16.617], [9.91, 4.312, 14.835], [2.549, 8.284, 17.028], [0.055, 6.195, 15.35], [7.514, 5.245, 13.78], [8.858, 6.199, 16.389], [0.796, 4.778, 16.882], [1.119, 1.144, 13.755], [5.075, 5.971, 15.123], [8.074, 8.57, 20.809], [1.604, 2.212, 16.907], [10.087, 3.174, 18.449], [6.447, 8.658, 18.709], [1.624, 9.911, 17.15]]}, "structure_after_r2SCAN": {"cell_angstrom": [10.5, 10.5, 30.0], "elements": "Si Si Si O O Si O Si O O O O O Si O Si O Si O O O Si O O Si O O O O O Si Si Si O Si Si O Si O O O O Si O Si O O O O O Si Si O O O Si Si O O O Si O O Si O O O O O O O O O O Hf O Hf Hf Hf O O Hf O O O O O O Hf Hf O Hf Hf O O Hf Hf O O Hf Hf Hf O O O Hf O Hf O Hf Hf O O O O O Hf O O Hf O O O O O O O O O O Hf O O O O O Hf O O Hf O O O Hf O O O Ta Ta Ta O B B O O O O O Ta Ta O O O Ta O O O O O O", "tags": "01111111100001010101110111110010001100111110011111000000000100001001011121112222112112211221212212122121211122121112112211112121121122212122222111111111111111111111111111", "positions_angstrom": [[6.223, 4.49, 6.849], [5.792, 4.629, 9.85], [8.023, 2.739, 10.952], [4.864, 1.852, 13.176], [8.405, 9.193, 13.057], [2.558, 5.163, 10.474], [1.222, 4.511, 9.776], [9.951, 8.753, 12.866], [2.653, 4.615, 12.003], [4.187, 0.811, 6.198], [7.568, 8.087, 6.3], [6.368, 3.982, 8.376], [7.666, 4.291, 6.101], [4.818, 7.504, 14.278], [9.73, 7.758, 7.781], [4.002, 0.923, 12.196], [4.166, 2.169, 8.392], [5.764, 1.684, 14.517], [9.373, 4.705, 8.035], [8.446, 2.847, 12.532], [4.294, 9.88, 12.605], [3.771, 8.537, 11.874], [4.89, 8.663, 6.653], [10.22, 7.592, 13.984], [7.325, 9.431, 14.246], [6.718, 9.125, 10.817], [4.481, 8.045, 10.521], [6.606, 3.022, 14.767], [3.679, 10.112, 8.492], [10.27, 10.38, 7.508], [7.284, 10.316, 9.792], [9.988, 9.17, 8.522], [6.169, 7.696, 7.109], [6.127, 0.39, 8.673], [6.032, 7.723, 10.241], [2.559, 4.47, 13.618], [9.416, 6.224, 5.751], [9.2, 7.764, 6.246], [9.322, 3.326, 10.143], [2.434, 1.332, 12.182], [4.023, 7.294, 12.886], [10.361, 8.135, 11.393], [1.268, 8.164, 10.52], [8.571, 9.499, 9.199], [10.389, 3.931, 9.048], [6.294, 6.107, 10.446], [7.788, 1.159, 10.579], [6.601, 3.558, 10.795], [2.048, 6.736, 10.329], [6.805, 0.454, 14.308], [9.216, 4.729, 6.405], [3.746, 9.859, 6.871], [6.428, 7.874, 8.732], [5.076, 3.48, 6.243], [2.205, 9.547, 6.331], [0.645, 10.102, 6.175], [0.906, 2.618, 6.506], [0.977, 9.071, 9.142], [0.717, 1.18, 5.703], [4.098, 4.816, 9.88], [3.995, 2.358, 6.772], [5.842, 6.102, 6.81], [2.51, 2.918, 6.38], [4.596, 0.791, 9.154], [4.546, 1.069, 10.7], [0.59, 2.769, 8.126], [10.373, 3.712, 5.829], [2.274, 8.961, 11.49], [10.183, 8.895, 5.48], [6.07, 8.449, 14.025], [7.961, 9.014, 15.679], [3.964, 4.423, 14.423], [10.246, 4.756, 22.422], [6.736, 3.579, 18.387], [8.463, 10.095, 19.038], [3.251, 7.084, 18.225], [1.497, 0.621, 22.715], [6.746, 8.53, 23.812], [3.242, 3.283, 23.814], [6.746, 10.003, 22.423], [5.156, 3.489, 20.309], [10.251, 2.059, 19.955], [6.745, 2.031, 22.23], [1.557, 0.651, 20.494], [8.502, 0.909, 20.643], [4.994, 1.986, 24.187], [1.495, 1.991, 24.188], [4.999, 0.961, 20.619], [6.807, 7.432, 20.117], [10.245, 3.285, 23.815], [3.247, 10.006, 22.429], [10.047, 7.346, 20.079], [6.742, 3.282, 23.814], [6.809, 0.819, 18.717], [1.496, 7.239, 24.188], [10.248, 8.534, 23.816], [7.992, 7.631, 17.042], [3.246, 2.034, 22.229], [10.327, 1.73, 14.903], [4.995, 0.62, 22.714], [4.993, 5.868, 22.708], [8.569, 4.469, 18.118], [6.748, 7.28, 22.225], [4.976, 6.176, 20.319], [8.491, 1.987, 24.186], [5.113, 10.158, 18.98], [4.788, 4.704, 16.68], [3.413, 2.488, 20.127], [8.496, 7.237, 24.181], [1.495, 5.873, 22.712], [6.834, 2.319, 20.086], [1.491, 4.434, 24.241], [8.65, 3.347, 19.917], [1.618, 6.17, 20.418], [10.007, 0.688, 18.573], [4.994, 4.428, 24.236], [1.38, 4.756, 18.774], [7.019, 6.173, 18.309], [10.251, 2.036, 22.231], [3.246, 8.532, 23.814], [1.17, 7.486, 16.374], [5.13, 8.646, 20.355], [9.384, 8.308, 18.244], [10.094, 5.766, 18.826], [8.494, 4.429, 24.237], [1.442, 3.242, 20.195], [10.248, 10.006, 22.428], [3.651, 8.092, 15.251], [8.393, 6.173, 20.641], [6.744, 4.753, 22.422], [3.298, 7.59, 20.18], [1.098, 8.755, 20.181], [4.997, 7.235, 24.181], [3.244, 7.283, 22.228], [10.256, 7.285, 22.228], [3.796, 1.405, 18.458], [8.494, 5.868, 22.71], [3.078, 9.571, 19.527], [3.242, 4.756, 22.426], [8.495, 0.618, 22.715], [4.998, 9.676, 24.239], [8.494, 9.678, 24.24], [1.498, 9.682, 24.244], [5.199, 4.835, 18.61], [3.3, 4.167, 18.83], [2.506, 0.418, 14.797], [1.747, 3.116, 14.065], [8.254, 3.816, 14.175], [10.766, 3.173, 16.097], [3.179, 0.916, 16.67], [0.325, 10.1, 13.134], [4.705, 5.059, 15.389], [1.835, 9.888, 20.013], [4.339, 9.685, 17.173], [1.781, 5.8, 14.142], [4.755, 1.474, 15.769], [8.782, 3.462, 16.359], [10.134, 4.434, 14.598], [2.772, 8.356, 16.861], [0.276, 6.263, 15.21], [7.721, 5.382, 13.712], [9.098, 6.144, 16.362], [1.142, 4.883, 16.622], [1.28, 1.145, 13.709], [5.39, 6.208, 15.025], [8.454, 8.707, 20.524], [1.883, 2.267, 16.738], [10.442, 3.305, 18.154], [6.793, 8.782, 18.435], [1.879, 9.99, 17.098]]}, "run_times": ["melt and quench of 2 cells with the learned potential PET-MAD, 64 runs (170 atoms): 2,229 to 7,857 s each on 4 vCPUs (AMD EPYC, Intel Xeon).", "r²SCAN relaxation, 128 runs (170 atoms): 117 to 1,176 s each on 16 vCPUs (AMD EPYC, Intel Xeon).", "HSE06 single point, 4 runs (170 atoms): 427 to 1,407 s each on 16 vCPUs (AMD EPYC, Intel Xeon)."]}